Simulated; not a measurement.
{"subject": "A step of wet etching: the Si–H bond of Si(SiH₃)(CH₃)(OH)–H, attacked in water by OH⁻, with 3 further water molecules", "context": "The cluster is a free molecule that stands for one site of silicon with carbon, with no lattice to hold it. The etchant is met in TMAH, KOH and ammonia baths. Clusters and etchants are crossed systematically, so this needn't be a workable etch, and one step's rate isn't a film's etch rate.", "cluster_smiles": "C[Si:1](O)([SiH3])[H:2]", "etchant_smiles": "[OH-:3]", "numbered_atoms": "1 is the centre, 2 leaves it, and 3 or an atom like it attacks. Protons on N, O, S and halogens are free to move, so the names are of the starting forms.", "total_charge": -1, "method": {"search": "A learned potential (OrbMol-v2), with a correction for the solvent that we fitted to DFT, searched at random for the complexes, intermediates and saddles, with protons passing directly or by way of the other molecules. It kept only paths on which the named etchant breaks the named bond, though a water may bind the centre too, and which leave the cluster's other bonds whole. So an attack by another of the molecules, on another bond or on a capping group may be faster. Most of that search ran on a quicker network that we taught to copy the potential, which then refined the lowest. All structures are closed shells, so no path by way of radicals, or of the solid's own electrons and holes, was searched.", "structures_and_vibrations": "B3LYP-D4 in PySCF, in a C-PCM continuum of water with SMD's radii (but at least 2 Å for metals), then converged the lowest candidates, followed each saddle downhill to both its ends by relaxations in short steps, and gave the vibrations, by differences of its forces. Its basis is def2-SVP on H to F, and def2-TZVP on heavier atoms without the main groups' f functions, with diffuse functions on N, chalcogens and halogens. Every structure, vibration and energy here is from DFT or beyond. ", "energies": "Final energies are single points by PySCF, in the def2-TZVPD basis with density fitting, in SMD's continuum of water at 25 °C, with SMD18's radii for Br and I and at least 2 Å for each metal. Elements past Kr have def2's scalar-relativistic core potentials, and there is no other relativity, no spin–orbit coupling and no counterpoise correction. The second continuum is C-PCM, with 1.2 times the van der Waals radii (1.32 Å for H, and at least 2.4 Å for metals) and no surface tensions. The values in a vacuum are on the same structures. There most ions with two or more negative charges don't bind their last electrons, which only the basis holds in. CCSD(T) is a composite estimate of its basis limit in a vacuum, with ωB97M-V's solvation energy added: Hartree–Fock in quadruple zeta, MP2's correlation extrapolated from triple and quadruple zeta (both by PySCF), and Psi4's DLPNO-CCSD(T) less its local MP2 in triple zeta, with its normal cut-offs, but for a tight one on pairs and looser ones on triples. The bases are jun-cc-pV(n+d)Z for H, B to F and Al to Cl, cc-pwCVnZ for the d block, and aug-cc-pwCVnZ less its highest diffuse shell for the heavier p block, with core potentials from Cu on. The d block's outer cores and the heavier p block's d shells are correlated, and other cores are frozen. On 14 small reactions of ours, the local approximation was 0.014 eV (0.6% of their mean size) from canonical CCSD(T) on average, and at most 0.04 eV (3%), and bound every complex a little too weakly.", "charges_and_bond_orders": "Charges, Wiberg's bond orders (both in intrinsic atomic orbitals) and frontier levels are ωB97M-V's in SMD. Atoms are numbered by their lines in that point's own structure, and angles are in degrees.", "free_energies": "A free energy adds to each method's energy the zero-point and thermal terms of a rigid rotor and harmonic oscillator, with Grimme's free-rotor entropy for soft modes, at 1 mol/L. Each state is the lowest arrangement that was found for it, with no symmetry number or entropy of conformers, so values are for one bond. Changes of conformer and of hydrogen bonds, the moves of protons away from an intermediate's centre or within the reactants' and products' complexes, and a metal's uptake of water are all taken to be fast.", "barriers_and_rates": "The barrier is the largest rise in free energy along the path, from the separate reactants, their complex, or any intermediate that is reached before that rise's top. B3LYP-D4, with estimated thermal terms, judges which minima off the path are so reached. But where such a minimum seemed deep enough to raise the barrier, and its way in lay within about 30 kJ/mol of that top, ωB97M-V at 25 °C settles it for all methods. Every method's barrier is along the path that is lowest by ωB97M-V, which needn't be its own lowest. Rates are Eyring's, with no tunnelling or recrossing. The continuum is that of pure water at 25 °C at every temperature, which is a rough stand-in for a hot or concentrated bath, and its own entropy is counted in the energy. Bringing molecules together costs a gas's entropy here, so a barrier from the separate reactants probably grows too fast with temperature, by roughly 15 kJ/mol in 100 K, and these rates give no reliable activation energy."}, "known_errors": "These calculations missed their check against measurements, in every method. On 31 measured rates of molecules in water, ωB97M-V's barriers are 13 kJ/mol (17%) off on average, which is over a hundredfold in rate. It orders 49 of 53 clearly different pairs of molecules' rates rightly, but its differences are about as far off as the measured ones are large. Against 19 etch rates of Si, Ge and their compounds, each taken as one site's barrier, it's 27 kJ/mol (30%) off, and orders only 16 of 21 clear pairs rightly, so it doesn't predict selectivities. Its 22 activation energies are 30 kJ/mol (51%) too low on average. No molecule tested an oxidation, fluoride's attack on Si, or any bond of Si or Ge but Si–O, and nothing tested HfO₂, ZrO₂, a low-k film or any III–V compound but AlN. For Si–Si and Si–H bonds, ωB97M-V's barriers are 4 kJ/mol (5%) off on average against five etch rates of silicon, in baths with no oxidant. Water's own path also runs in such a bath, so a barrier above water's doesn't mean that this etchant slows the step. In our own tests, three new searches in place of the one, with an earlier and less thorough way of following them up, moved 102 barriers by 4 kJ/mol (6%) on average, 13 of them by over 10, and by at most 26. Converging and vibrating the structures again in a triple-zeta basis on every atom moved 21 smaller cases' barriers by 1.2 kJ/mol (1.4%) on average, and by at most 4. The forces leave out the grid's response. Adding it, on a finer grid, moved 34 structures' free energies by 0.3 kJ/mol on average (0.4% of a typical barrier), and by at most 3.", "separate_reactants": {"about": "The zero of every level is the cluster alone at 1 mol/L, and the etchant together with its waters at 1 mol/L, each in the continuum.", "cluster": {"centre": "Si2", "centre's_charge": 1.09, "centre's_neighbours": [{"atoms": "Si2–H8", "group": "H, which leaves", "length_ang": 1.492, "bond_order": 0.89, "charge": -0.19}, {"atoms": "Si2–C1", "group": "CH₃", "length_ang": 1.858, "bond_order": 0.88, "charge": -0.9, "angle_from_the_leaving_atom": 110}, {"atoms": "Si2–O3", "group": "OH", "length_ang": 1.675, "bond_order": 0.73, "charge": -0.91, "hydrogen_bonds_accepted": 0, "angle_from_the_leaving_atom": 109}, {"atoms": "Si2–Si4", "group": "SiH₃", "length_ang": 2.355, "bond_order": 0.94, "charge": 0.32, "angle_from_the_leaving_atom": 109}], "highest_filled_eV": -9.575, "lowest_empty_eV": 0.987}, "etchant_with_its_waters": {"molecules": "OH⁻ + 3 H₂O", "highest_filled_eV": -9.85}}, "mechanism": "associative: the centre takes a new group, and the bond breaks afterwards", "lowest_path_found": [{"point": "the reactants' complex", "molecules": "Si₂CH₇O⁻ + 4 H₂O", "free_energy_at_25_C_kJ_per_mol": {"ωB97M-V": -6.7, "PBE0-D3(BJ)": -8.5, "r²SCAN-D4": -11.3, "LC-ωPBE-D3(BJ)": -3.4, "CCSD(T)": -9.3, "ωB97M-V in C-PCM": -10.4}, "energy_without_thermal_terms_by_ωB97M-V_kJ_per_mol": -66.9, "centre": "Si2", "centre's_charge": 1.08, "centre's_neighbours": [{"atoms": "Si2–H5", "group": "H, which leaves", "length_ang": 1.503, "bond_order": 0.86, "charge": -0.21}, {"atoms": "Si2–C1", "group": "CH₃", "length_ang": 1.876, "bond_order": 0.83, "charge": -0.9, "angle_from_the_leaving_atom": 107}, {"atoms": "Si2–O3", "group": "O", "length_ang": 1.622, "bond_order": 0.89, "charge": -1.02, "hydrogen_bonds_accepted": 3, "angle_from_the_leaving_atom": 111}, {"atoms": "Si2–Si4", "group": "SiH₃", "length_ang": 2.365, "bond_order": 0.92, "charge": 0.28, "angle_from_the_leaving_atom": 106}], "imaginary_modes_counted_as_real_per_cm": ["43i"]}, {"point": "saddle 1", "what": "Between the two ends of its descents, Si2–O6 forms.", "unstable_mode_per_cm": "135i", "that_mode_mostly_changes": ["Si2–O6"], "free_energy_at_25_C_kJ_per_mol": {"ωB97M-V": 44.3, "PBE0-D3(BJ)": 49.9, "r²SCAN-D4": 42.4, "LC-ωPBE-D3(BJ)": 52.6, "CCSD(T)": 50.0, "ωB97M-V in C-PCM": 41.7}, "energy_without_thermal_terms_by_ωB97M-V_kJ_per_mol": -28.1, "centre": "Si2", "centre's_charge": 1.07, "centre's_neighbours": [{"atoms": "Si2–H5", "group": "H, which leaves", "length_ang": 1.518, "bond_order": 0.83, "charge": -0.25}, {"atoms": "Si2–C1", "group": "CH₃", "length_ang": 1.878, "bond_order": 0.84, "charge": -0.89, "angle_from_the_leaving_atom": 101}, {"atoms": "Si2–O3", "group": "OH", "length_ang": 1.686, "bond_order": 0.73, "charge": -0.91, "hydrogen_bonds_accepted": 0, "angle_from_the_leaving_atom": 94}, {"atoms": "Si2–Si4", "group": "SiH₃", "length_ang": 2.343, "bond_order": 0.94, "charge": 0.32, "angle_from_the_leaving_atom": 102}, {"atoms": "Si2–O6", "group": "OH", "length_ang": 2.385, "bond_order": 0.17, "charge": -0.91, "hydrogen_bonds_accepted": 2, "angle_from_the_leaving_atom": 172}]}, {"point": "intermediate 1", "what": "an adduct", "molecules": "Si₂CH₉O₂⁻ + 3 H₂O", "free_energy_at_25_C_kJ_per_mol": {"ωB97M-V": 26.9, "PBE0-D3(BJ)": 34.7, "r²SCAN-D4": 31.2, "LC-ωPBE-D3(BJ)": 35.7, "CCSD(T)": 30.7, "ωB97M-V in C-PCM": 22.1}, "energy_without_thermal_terms_by_ωB97M-V_kJ_per_mol": -44.8, "centre": "Si2", "centre's_charge": 1.07, "centre's_neighbours": [{"atoms": "Si2–H5", "group": "H, which leaves", "length_ang": 1.493, "bond_order": 0.87, "charge": -0.21}, {"atoms": "Si2–C1", "group": "CH₃", "length_ang": 1.896, "bond_order": 0.82, "charge": -0.89, "angle_from_the_leaving_atom": 123}, {"atoms": "Si2–O3", "group": "OH", "length_ang": 1.863, "bond_order": 0.47, "charge": -0.92, "hydrogen_bonds_accepted": 1, "angle_from_the_leaving_atom": 85}, {"atoms": "Si2–Si4", "group": "SiH₃", "length_ang": 2.362, "bond_order": 0.92, "charge": 0.28, "angle_from_the_leaving_atom": 121}, {"atoms": "Si2–O6", "group": "OH", "length_ang": 1.864, "bond_order": 0.47, "charge": -0.92, "hydrogen_bonds_accepted": 1, "angle_from_the_leaving_atom": 85}]}, {"point": "saddle 2", "what": "Between the two ends of its descents, Si2–H5 breaks, H17 moves from O6 to O7 and H18 moves from O7 to H5.", "unstable_mode_per_cm": "273i", "that_mode_mostly_changes": ["Si2–H5", "H5–H18"], "free_energy_at_25_C_kJ_per_mol": {"ωB97M-V": 46.9, "PBE0-D3(BJ)": 48.7, "r²SCAN-D4": 41.2, "LC-ωPBE-D3(BJ)": 56.4, "CCSD(T)": 56.8, "ωB97M-V in C-PCM": 40.9}, "energy_without_thermal_terms_by_ωB97M-V_kJ_per_mol": -13.3, "centre": "Si2", "centre's_charge": 1.34, "centre's_neighbours": [{"atoms": "Si2–H5", "group": "H, which leaves", "length_ang": 2.302, "bond_order": 0.18, "charge": -0.48}, {"atoms": "Si2–C1", "group": "CH₃", "length_ang": 1.869, "bond_order": 0.83, "charge": -0.9, "angle_from_the_leaving_atom": 82}, {"atoms": "Si2–O3", "group": "OH", "length_ang": 1.703, "bond_order": 0.66, "charge": -0.94, "hydrogen_bonds_accepted": 0, "angle_from_the_leaving_atom": 173}, {"atoms": "Si2–Si4", "group": "SiH₃", "length_ang": 2.332, "bond_order": 0.92, "charge": 0.28, "angle_from_the_leaving_atom": 67}, {"atoms": "Si2–O6", "group": "OH", "length_ang": 1.682, "bond_order": 0.7, "charge": -0.9, "hydrogen_bonds_accepted": 1, "angle_from_the_leaving_atom": 85}], "other_changing_bonds": [{"atoms": "H5–H18", "length_ang": 1.222, "bond_order": 0.3}, {"atoms": "O7–H18", "length_ang": 1.082, "bond_order": 0.57}]}, {"point": "the products' complex", "molecules": "Si₂CH₇O₂⁻ + H₂ + 3 H₂O", "free_energy_at_25_C_kJ_per_mol": {"ωB97M-V": -83.9, "PBE0-D3(BJ)": -75.6, "r²SCAN-D4": -88.5, "LC-ωPBE-D3(BJ)": -75.4, "CCSD(T)": -84.8, "ωB97M-V in C-PCM": -87.2}, "energy_without_thermal_terms_by_ωB97M-V_kJ_per_mol": -126.1, "centre": "Si2", "centre's_charge": 1.43, "centre's_neighbours": [{"atoms": "Si2–H5", "group": "H₂, which leaves", "length_ang": 4.501, "bond_order": 0, "charge": 0.01}, {"atoms": "Si2–C1", "group": "CH₃", "length_ang": 1.868, "bond_order": 0.8, "charge": -0.92}, {"atoms": "Si2–O3", "group": "OH", "length_ang": 1.679, "bond_order": 0.71, "charge": -0.95, "hydrogen_bonds_accepted": 0}, {"atoms": "Si2–Si4", "group": "SiH₃", "length_ang": 2.372, "bond_order": 0.85, "charge": 0.21}, {"atoms": "Si2–O6", "group": "O", "length_ang": 1.607, "bond_order": 0.93, "charge": -1.08, "hydrogen_bonds_accepted": 2}], "imaginary_modes_counted_as_real_per_cm": ["14i"]}], "barrier": {"at_25_C_kJ_per_mol": {"ωB97M-V": 53.6, "PBE0-D3(BJ)": 58.5, "r²SCAN-D4": 53.6, "LC-ωPBE-D3(BJ)": 59.8, "CCSD(T)": 66.1, "ωB97M-V in C-PCM": 52.1}, "range_over_the_methods_kJ_per_mol": 14.0, "that_range_as_percent_of_ωB97M-V's_barrier": 26, "by_ωB97M-V_it_runs": "from the reactants' complex to saddle 2", "its_parts_by_ωB97M-V_kJ_per_mol": {"energy_in_a_vacuum": 50.4, "the_continuum": 3.3, "zero_point_energy": -8.7, "thermal_enthalpy": -4.9, "minus_T_times_entropy": 13.6}, "the_same_rise_by_the_structures'_B3LYP-D4_kJ_per_mol": 77.9}, "rates": [{"celsius": 25, "barrier_by_ωB97M-V_kJ_per_mol": 53.6, "log10_of_the_rate_per_second_with_1_mol_per_L_of_etchant": {"ωB97M-V": 3.4, "PBE0-D3(BJ)": 2.6, "r²SCAN-D4": 3.4, "LC-ωPBE-D3(BJ)": 2.3, "CCSD(T)": 1.2, "ωB97M-V in C-PCM": 3.7}, "log10_of_the_dilute_rate_constant_from_the_separate_reactants_by_ωB97M-V_L_per_mol_s": 4.6}, {"celsius": 80, "barrier_by_ωB97M-V_kJ_per_mol": 57.7, "log10_of_the_rate_per_second_with_1_mol_per_L_of_etchant": {"ωB97M-V": 4.3, "PBE0-D3(BJ)": 3.8, "r²SCAN-D4": 4.6, "LC-ωPBE-D3(BJ)": 2.9, "CCSD(T)": 2.8, "ωB97M-V in C-PCM": 4.9}}], "another_path": {"mechanism": "associative: the centre takes a new group, and the bond breaks afterwards", "points": ["the reactants' complex", "saddle 1", "intermediate 1", {"point": "saddle 3", "what": "Between the two ends of its descents, Si2–H5 breaks.", "unstable_mode_per_cm": "130i", "that_mode_mostly_changes": ["Si2–H5"], "free_energy_at_25_C_kJ_per_mol": {"ωB97M-V": 47.8, "PBE0-D3(BJ)": 47.3, "r²SCAN-D4": 41.9, "LC-ωPBE-D3(BJ)": 56.8, "CCSD(T)": 56.1, "ωB97M-V in C-PCM": 46.1}, "energy_without_thermal_terms_by_ωB97M-V_kJ_per_mol": -19.6, "centre": "Si2", "centre's_charge": 1.33, "centre's_neighbours": [{"atoms": "Si2–H5", "group": "H, which leaves", "length_ang": 2.183, "bond_order": 0.22, "charge": -0.44}, {"atoms": "Si2–C1", "group": "CH₃", "length_ang": 1.874, "bond_order": 0.81, "charge": -0.9, "angle_from_the_leaving_atom": 84}, {"atoms": "Si2–O3", "group": "OH", "length_ang": 1.678, "bond_order": 0.72, "charge": -0.93, "hydrogen_bonds_accepted": 0, "angle_from_the_leaving_atom": 85}, {"atoms": "Si2–Si4", "group": "SiH₃", "length_ang": 2.332, "bond_order": 0.92, "charge": 0.27, "angle_from_the_leaving_atom": 68}, {"atoms": "Si2–O8", "group": "OH", "length_ang": 1.715, "bond_order": 0.64, "charge": -0.94, "hydrogen_bonds_accepted": 0, "angle_from_the_leaving_atom": 174}]}, {"point": "intermediate 2", "what": "an intermediate with the bond broken and a new group on the centre", "molecules": "Si₂CH₈O₂ + H⁻ + 3 H₂O", "free_energy_at_25_C_kJ_per_mol": {"ωB97M-V": 18.4, "PBE0-D3(BJ)": 16.8, "r²SCAN-D4": 8.0, "LC-ωPBE-D3(BJ)": 26.5, "CCSD(T)": 26.3, "ωB97M-V in C-PCM": 11.5}, "energy_without_thermal_terms_by_ωB97M-V_kJ_per_mol": -44.3, "centre": "Si2", "centre's_charge": 1.41, "centre's_neighbours": [{"atoms": "Si2–H5", "group": "H, which leaves", "length_ang": 3.489, "bond_order": 0, "charge": -0.55}, {"atoms": "Si2–C1", "group": "CH₃", "length_ang": 1.853, "bond_order": 0.85, "charge": -0.91, "angle_from_the_leaving_atom": 145}, {"atoms": "Si2–O3", "group": "OH", "length_ang": 1.669, "bond_order": 0.73, "charge": -0.91, "hydrogen_bonds_accepted": 1, "angle_from_the_leaving_atom": 81}, {"atoms": "Si2–Si4", "group": "SiH₃", "length_ang": 2.359, "bond_order": 0.89, "charge": 0.27, "angle_from_the_leaving_atom": 95}, {"atoms": "Si2–O6", "group": "OH", "length_ang": 1.651, "bond_order": 0.77, "charge": -0.95, "hydrogen_bonds_accepted": 0, "angle_from_the_leaving_atom": 39}]}, {"point": "saddle 4", "what": "Between the two ends of its descents, H13 moves from O3 to H5.", "unstable_mode_per_cm": "1037i", "that_mode_mostly_changes": ["H5–H13", "O3–H13"], "free_energy_at_25_C_kJ_per_mol": {"ωB97M-V": 16.6, "PBE0-D3(BJ)": 13.4, "r²SCAN-D4": 1.7, "LC-ωPBE-D3(BJ)": 24.5, "CCSD(T)": 22.8, "ωB97M-V in C-PCM": 10.2}, "energy_without_thermal_terms_by_ωB97M-V_kJ_per_mol": -36.7, "note": "By ωB97M-V, with the thermal terms, it lies under a neighbouring minimum, and so is no barrier from that side.", "centre": "Si2", "centre's_charge": 1.41, "centre's_neighbours": [{"atoms": "Si2–H5", "group": "H, which leaves", "length_ang": 3.344, "bond_order": 0, "charge": -0.46}, {"atoms": "Si2–C1", "group": "CH₃", "length_ang": 1.857, "bond_order": 0.84, "charge": -0.91, "angle_from_the_leaving_atom": 148}, {"atoms": "Si2–O3", "group": "OH", "length_ang": 1.641, "bond_order": 0.81, "charge": -0.95, "hydrogen_bonds_accepted": 1, "angle_from_the_leaving_atom": 37}, {"atoms": "Si2–Si4", "group": "SiH₃", "length_ang": 2.361, "bond_order": 0.89, "charge": 0.26, "angle_from_the_leaving_atom": 88}, {"atoms": "Si2–O6", "group": "OH", "length_ang": 1.668, "bond_order": 0.73, "charge": -0.94, "hydrogen_bonds_accepted": 0, "angle_from_the_leaving_atom": 89}], "other_changing_bonds": [{"atoms": "O3–H13", "length_ang": 1.15, "bond_order": 0.48}, {"atoms": "H5–H13", "length_ang": 1.118, "bond_order": 0.39}]}, "the products' complex"], "barrier_at_25_C_kJ_per_mol": {"ωB97M-V": 54.5, "PBE0-D3(BJ)": 58.5, "r²SCAN-D4": 53.6, "LC-ωPBE-D3(BJ)": 60.2, "CCSD(T)": 65.4, "ωB97M-V in C-PCM": 56.5}}, "net_reaction": {"about": "That bond's reaction with the neutral reagent, between separate molecules in the continuum with no explicit water, each at 1 mol/L but for water, which is pure. Against eight measured equilibria, ωB97M-V's net reactions are 28 kJ/mol (109%) too favourable for the four in which HF replaces a borate's OH, and 6 (47%) off on average for the rest.", "smiles": "C[SiH](O)[SiH3] + O >> C[Si](O)(O)[SiH3] + [H][H]", "free_energy_at_25_C_kJ_per_mol": {"ωB97M-V": -84.1, "PBE0-D3(BJ)": -76.2, "r²SCAN-D4": -89.0, "LC-ωPBE-D3(BJ)": -79.8, "CCSD(T)": -82.0, "ωB97M-V in C-PCM": -91.3}, "energy_without_thermal_terms_by_ωB97M-V_kJ_per_mol": -72.4}, "starts_in_the_search": 8469, "series": ["Si(SiH₃)(OH)R–H, in which what changes is the group R on the centre", "Si(SiH₃)(CH₃)(OH)–H with each etchant"], "structures_ang": {"the separate cluster": ["C -1.124 0.175 1.415", "Si -0.576 0.082 -0.359", "O -1.131 -1.384 -0.948", "Si 1.766 0.214 -0.574", "H -0.683 -0.644 2.006", "H -2.222 0.112 1.487", "H -0.802 1.132 1.858", "H -1.189 1.190 -1.148", "H -0.926 -1.612 -1.867", "H 2.182 0.013 -1.990", "H 2.265 1.547 -0.134", "H 2.438 -0.826 0.253"], "the reactants' complex": ["C -0.444 -2.659 0.520", "Si 0.156 -0.961 1.043", "O 0.846 -0.132 -0.169", "Si -1.677 0.263 1.902", "H 1.108 -1.156 2.189", "O 2.759 -1.239 -1.608", "O -0.772 0.590 -2.124", "O -0.796 3.153 -0.971", "O 1.526 2.344 0.385", "H 0.393 -3.265 0.135", "H -1.204 -2.578 -0.275", "H -0.895 -3.197 1.372", "H 2.320 -1.573 -2.403", "H -1.281 1.623 2.369", "H -2.737 0.460 0.870", "H -2.334 -0.411 3.062", "H 2.021 -0.831 -1.060", "H -1.589 0.081 -2.019", "H -0.167 0.270 -1.383", "H -0.914 2.296 -1.438", "H 0.031 3.002 -0.461", "H 2.336 2.541 -0.107", "H 1.313 1.380 0.173"], "saddle 1": ["C -0.962 2.266 -0.673", "Si -0.952 1.041 0.751", "O -1.590 -0.498 0.492", "Si 0.820 1.233 2.271", "H -2.136 1.524 1.569", "O 0.847 -0.026 -0.395", "O -0.392 -3.274 -1.266", "O -0.155 -0.824 -2.646", "O 1.504 -2.321 0.578", "H -1.672 1.922 -1.445", "H 0.021 2.397 -1.146", "H -1.318 3.246 -0.312", "H -0.993 -1.090 0.011", "H 1.219 -0.102 2.803", "H 2.038 1.849 1.672", "H 0.491 2.064 3.473", "H 1.563 0.605 -0.544", "H 0.259 -3.051 -0.563", "H -0.391 -2.470 -1.833", "H 0.254 -0.448 -1.787", "H -0.992 -0.350 -2.755", "H 1.236 -2.315 1.508", "H 1.301 -1.377 0.237"], "intermediate 1": ["C -0.271 1.244 -0.872", "Si 0.479 0.298 0.590", "O -1.025 0.515 1.668", "Si 1.816 1.564 2.069", "H 0.252 -1.160 0.813", "O 1.979 -0.263 -0.364", "O -1.782 -2.282 -1.743", "O 0.997 -1.993 -2.133", "O -2.905 -0.916 0.451", "H -0.895 0.560 -1.473", "H 0.503 1.655 -1.540", "H -0.919 2.069 -0.537", "H -1.314 1.436 1.755", "H 3.013 2.190 1.426", "H 2.364 0.719 3.177", "H 1.090 2.681 2.752", "H 2.453 0.459 -0.803", "H -0.814 -2.126 -1.808", "H -2.092 -1.781 -0.956", "H 1.120 -1.613 -3.015", "H 1.405 -1.325 -1.503", "H -3.230 -1.561 1.097", "H -2.225 -0.369 0.949"], "saddle 2": ["C -0.924 0.639 -2.765", "Si 0.290 0.193 -1.416", "O 1.673 -0.176 -2.339", "Si 0.920 1.851 0.098", "H -1.436 0.893 -0.064", "O 0.028 -1.307 -0.700", "O -1.815 -0.894 1.324", "O 0.054 -1.075 3.279", "O 1.933 -1.870 1.326", "H -1.866 0.083 -2.648", "H -1.166 1.714 -2.731", "H -0.502 0.410 -3.758", "H 2.480 -0.357 -1.835", "H 2.370 2.252 0.015", "H 0.159 3.108 -0.149", "H 0.718 1.443 1.514", "H -0.707 -1.348 -0.051", "H -1.718 -0.003 0.718", "H -2.765 -1.079 1.375", "H 0.248 -0.170 3.565", "H -0.689 -0.979 2.628", "H 1.358 -1.734 0.543", "H 1.355 -1.596 2.072"], "the products' complex": ["C -1.305 0.769 -2.091", "Si 0.007 0.155 -0.912", "O 1.396 0.052 -1.849", "Si 0.439 1.789 0.752", "H -4.029 1.184 0.792", "O -0.356 -1.232 -0.185", "O -2.103 -1.243 1.794", "O 3.478 -0.966 -0.305", "O 1.605 -2.296 1.149", "H -1.475 0.034 -2.897", "H -2.260 0.924 -1.563", "H -1.012 1.725 -2.555", "H 2.191 -0.291 -1.376", "H 1.525 1.348 1.681", "H 0.872 3.114 0.213", "H -0.749 2.067 1.614", "H -1.451 -1.217 1.027", "H -3.356 1.537 0.840", "H -2.682 -0.481 1.645", "H 4.031 -1.613 -0.768", "H 2.882 -1.505 0.279", "H 0.811 -1.886 0.658", "H 1.540 -1.968 2.058"], "saddle 3": ["C -1.505 -1.495 -0.307", "Si -1.492 0.346 -0.656", "O -1.395 1.349 0.686", "Si -0.341 1.110 -2.535", "H 0.668 0.126 -0.430", "O 1.342 1.690 1.348", "O 1.821 -1.733 0.677", "O -3.154 0.569 -1.014", "O 2.123 -0.436 3.070", "H -2.530 -1.895 -0.353", "H -1.093 -1.705 0.693", "H -0.886 -2.037 -1.040", "H -0.501 1.502 1.055", "H 0.454 0.006 -3.145", "H 0.594 2.218 -2.194", "H -1.188 1.649 -3.658", "H 1.642 1.082 2.058", "H 1.334 -0.985 0.190", "H 1.176 -2.457 0.711", "H 1.214 1.069 0.565", "H -3.402 1.468 -1.276", "H 2.057 -0.990 2.251", "H 3.063 -0.448 3.306"], "intermediate 2": ["C 0.250 0.818 2.775", "Si -0.076 0.790 0.951", "O -1.102 -0.490 0.644", "Si -1.113 2.758 0.169", "H 1.161 -0.159 -2.171", "O 1.354 0.578 0.155", "O 0.321 -2.959 0.770", "O 1.836 -2.491 -1.539", "O -1.268 -0.676 -2.049", "H 0.701 -0.135 3.099", "H 0.941 1.636 3.034", "H -0.687 0.969 3.335", "H -1.313 -0.601 -0.322", "H -1.392 2.670 -1.292", "H -0.253 3.956 0.384", "H -2.412 3.018 0.853", "H 1.298 0.305 -0.828", "H 0.857 -2.829 -0.045", "H -0.227 -2.148 0.815", "H 1.574 -1.561 -1.827", "H 1.580 -3.058 -2.282", "H -0.289 -0.457 -2.178", "H -1.742 0.068 -2.452"], "saddle 4": ["C 2.508 -1.283 0.075", "Si 1.172 0.006 0.005", "O -0.209 -0.549 0.695", "Si 1.803 2.009 1.084", "H -2.005 0.835 0.635", "O 0.926 0.358 -1.607", "O -3.557 -1.041 -0.345", "O -1.337 -2.818 -0.228", "O -1.401 1.841 -1.621", "H 2.753 -1.532 1.120", "H 3.426 -0.922 -0.417", "H 2.181 -2.206 -0.433", "H -1.116 0.159 0.682", "H 3.063 2.579 0.525", "H 2.024 1.822 2.547", "H 0.751 3.055 0.933", "H 0.140 0.937 -1.762", "H -2.898 -1.768 -0.343", "H -3.039 -0.284 0.023", "H -0.858 -2.029 0.148", "H -1.372 -3.459 0.497", "H -1.246 2.788 -1.480", "H -1.708 1.502 -0.734"]}, "run_times": ["search by a learned potential (OrbMol-v2) plus a model of solvation, 4 runs (11 to 23 atoms): 20 to 1,084 s each on 16 vCPUs (AMD EPYC, Intel Xeon).", "convergence of saddles, with the descents to their ends, by B3LYP-D4 in C-PCM water, in PySCF, 4 runs (23 atoms): 429 to 1,090 s each on 8 vCPUs (AMD EPYC).", "relaxation of the lowest candidates by B3LYP-D4 in C-PCM water, in PySCF, 4 runs (23 atoms): 203 to 404 s each on 8 vCPUs (AMD EPYC).", "vibrations by B3LYP-D4 in C-PCM water, in PySCF, 8 runs (23 atoms): 353 to 557 s each on 16 vCPUs (AMD EPYC, Intel Xeon).", "def2-TZVPD single points in PySCF, in four functionals in SMD water, and in ωB97M-V also in C-PCM and a vacuum, 15 runs (2 to 23 atoms): 5 to 502 s each on 4 vCPUs (AMD EPYC, Intel Xeon).", "relaxation of the lowest candidates by B3LYP-D4 in C-PCM water, in PySCF, 5 runs (2 to 13 atoms): 12 to 137 s each on 4 vCPUs (AMD EPYC).", "vibrations by B3LYP-D4 in C-PCM water, in PySCF, 5 runs (2 to 13 atoms): 4 to 262 s each on 4 vCPUs (AMD EPYC).", "search by a learned potential (OrbMol-v2) plus a model of solvation, 2 runs (2 to 3 atoms): 10 to 13 s each on 4 vCPUs (AMD EPYC)."]}